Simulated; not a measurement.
{"formula": "Co2Pt", "space_group": "C2/m", "property": "plasma frequency and Fermi velocity", "method": {"name": "r²SCAN", "program": "The DFT code and BoltzTraP2 26.3.1", "known_error": "In our tests on 28 metals, its plasma frequencies missed the measured ones by 13% in the median and were mostly too high, most of all in the magnets Fe and FeSn, at 1.7 and 2.6 times the measured."}, "notes": ["BoltzTraP2 interpolated the bands from 2018 irreducible k-points. The sums over the Fermi surface are at 300 K, without spin–orbit coupling. The plasma frequency is Drude's, unscreened. All electrons are taken to have one mean free path λ, which isn't calculated. Correlations that make electrons heavier are left out.", "These are the figures of the magnetic order that is given, and can change much with that order.", "The remaining notes are on the crystal's structure and ground state.", "r²SCAN puts the magnetic metals Cr, Fe and Co too low in energy beside many of their compounds, so one that has been made can seem unstable, most of all where that element is among its competing phases.", "r²SCAN can give a metal moments that are too large, or that the real one lacks, and can choose the wrong order."], "values": {"plasma_frequency_eV": 5.88, "rms_fermi_velocity_1e5_m_per_s": 4.73, "resistivity_times_mean_free_path_1e-16_ohm_m2": 9.18, "lowest_plasma_frequency_eV": 5.74, "highest_plasma_frequency_eV": 6.14, "resistivity_times_mean_free_path_along_best_axis_1e-16_ohm_m2": 8.57, "resistivity_times_mean_free_path_along_worst_axis_1e-16_ohm_m2": 10.4, "spin_polarisation_of_current_percent": 57}, "structure": {"cell": {"a": 8.197, "b": 3.702, "c": 5.22, "beta": 107.31}, "sites": [["Co", "2a", 0, 0, 0], ["Co", "2c", 0, 0, 0.5], ["Co", "4i", 0.3314, 0, 0.1619], ["Pt", "4i", 0.3398, 0, 0.6778]], "relaxed_in": "r²SCAN", "starting_structure": "a calculated one from the Alexandria database"}, "ground_state": {"method": "r²SCAN", "program": "dft", "energy_above_hull_meV_per_atom": 47, "magnetic_order": "ferromagnetic"}, "notes_on_the_results": {"notes": ["The plasma frequency is 6.14 eV at 11° from [10−1], 5.76 at 15° from [101] and 5.74 along b, with a root mean square of 5.88.", "The resistivity times λ is 8.57 × 10⁻¹⁶ Ω m² at 20° from c, 8.75 along b and 10.4 at 20° from the normal to the bc plane, with a harmonic mean of 9.18.", "The mean plasma frequency is 5.22 eV for the majority spin and 2.71 eV for the minority spin, which add in squares. In these sums the two spins have 0.12 and 0.63 states per eV and atom, with root-mean-square velocities of 10.6 and 2.37 × 10⁵ m/s. With one relaxation time, the current's spin polarisation is 57%, in favour of the majority spin.", "The remaining notes are on the crystal's structure and ground state.", "Another structure of this formula, one from Alexandria in space group Pnma, lies 6 meV per atom below the crystal."]}, "run_times": {"this_property": ["r²SCAN single point with band energies, 9 runs (6 atoms, 1,280 k-points, spin-polarised): from 25 s (bands at 262 k-points) to 35 s (bands at 320 k-points) on 16 vCPUs (AMD EPYC), summing to 4.6 min.", "BoltzTraP2, band interpolation and Boltzmann transport, 3 runs (6 atoms): from 30 s (13 bands, 262 irreducible k-points) to 47 s (14 bands, 2,018 irreducible k-points) on 4 vCPUs (Intel Xeon), summing to 1.8 min.", "Together these used 81 vCPU-minutes."]}}